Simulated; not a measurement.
{"material": "amorphous SiO₂/largely crystalline HfO₂ with an oxide layer of 50% La and 50% Zr", "family": "dipole layers between amorphous silica and largely crystalline hafnia", "design": {"dopant": "Zr", "codopant": "La", "share": 50}, "added_cations_1e14_per_cm2": {"La": 3.63, "Zr": 3.63}, "method": "Learned potentials made this structure. NEP89 quenched the two films, and PET-MAD relaxed them, and then, with every mass set to 25 u, melted the middle of the stack at 5000 K, held it at 3200 K for 4.5 ps, cooled it to 1400 K in 9 ps and then to 100 K, and relaxed it. r²SCAN at 500 eV (PAW, Γ point, dipole correction) then relaxed it for up to 12 steps, towards 0.12 eV/Å. Atoms tagged 0 stayed where the potentials put them, and those tagged 2 moved as one body. The undoped stacks' and crystalline oxides' values were calculated beforehand in the DFT code, with the same PAW files. A threshold shift is the vacuum step of a blank, which is the same stack with a layer of HfO₂, less this stack's.", "check_against_measurements": "This method missed its check: for six elements, differences between mean shifts were 0.32 V off, where 0.25 was allowed and predicting no change gives 0.44. That supports a large change's direction, and not its size. The other quantities are unchecked. No measured shift was compared for Zr.", "limits": "There is no silicon channel, gate metal or fixed charge, and the layer was put at the interface by hand. The potentials have no explicit long-range electrostatics. PET-MAD's energies favour large dipoles more than r²SCAN's do, so it probably exaggerates differences between layers. The slab's free faces can set its gap. The melt's height is fixed by an assumed volume for each oxide, which the added thickness mostly repeats.", "note": "This is one small glass. Its step scatters from glass to glass by 0.6 to 1.2 V, depending on the layer, so only the mean of many is a prediction. A state's shares are as the DFT code divides it among the atoms, and another division would give other shares.", "zero_of_the_shifts": "The blank only adds HfO₂ to HfO₂, which should shift nothing, yet its vacuum step lies 0.26 ± 0.05 V from that of the stack with no layer, for an unknown cause. So the zero of these shifts is unsure by about that much, and those from the blank were mostly more negative than the measured ones.", "threshold_shift_of_all_cells_V": {"mean": -0.437, "standard_error": 0.067, "cells": 128, "mean_from_the_stack_with_no_layer": -0.173}, "r2SCAN": {"vacuum_step_hafnia_less_silica_eV": -1.78, "slab_gap_eV": 3.774, "highest_filled_state_shares": {"Si": 0.03, "O": 0.94, "Hf": 0.0, "La": 0.01, "Zr": 0.01}, "lowest_empty_state_shares": {"Si": 0.0, "O": 0.35, "Hf": 0.32, "La": 0.09, "Zr": 0.25}, "threshold_shift_V": 0.3, "largest_force_left_eV_per_angstrom": 0.076, "dopants": {"La": {"effective_coordination_number": 6.07, "oxygen_bond_angstrom": 2.464, "share_of_its_oxygens_on_Si": 0.36, "share_of_its_oxygens_on_Hf": 0.68}, "Zr": {"effective_coordination_number": 4.62, "oxygen_bond_angstrom": 2.061, "share_of_its_oxygens_on_Si": 0.44, "share_of_its_oxygens_on_Hf": 0.5}}, "Si_O_Si_bridges": 41, "oxygens_on_one_Si": 14, "O_O_bonds": 0}, "structure_from_the_learned_potentials": {"cell_angstrom": [10.5, 10.5, 29.0], "elements": "Si O Si O O O O O O Si O O Si O O O Si O O O Si O O O Si O O O O O Si O Si Si Si Si Si Si O O O O O Si Si O O O Si O O Si O Si Si O O Si O Si O O O O Si O O O O O Si O O Hf O O O O O O O O Hf Hf O Hf O O Hf O O O O O O O O O Hf Hf Hf Hf Hf Hf Hf O Hf O O O O O Hf Hf Hf Hf O O O Hf O O O Hf O O O Hf O O O O O Hf Hf O O O O Hf O Hf O O O O O La O O O O Zr Zr O O O Zr La O O Zr O O La La", "tags": "0010100110000100011111110000010100001110001101101101011001100100011011102112212211121121212121122212121112211112112122112222112222121221121212211111111111111111111111", "positions_angstrom": [[4.132, 8.754, 5.827], [2.688, 8.373, 5.125], [1.688, 8.622, 12.822], [7.721, 10.191, 6.188], [9.667, 5.859, 11.329], [3.812, 10.216, 6.435], [1.936, 1.716, 5.945], [4.237, 2.844, 10.15], [3.737, 9.337, 15.563], [5.612, 3.394, 6.539], [0.353, 2.418, 8.035], [10.269, 0.332, 6.541], [8.254, 7.881, 8.362], [9.243, 3.104, 10.182], [8.756, 3.938, 7.797], [3.432, 5.638, 8.245], [9.342, 2.672, 8.628], [1.031, 8.137, 14.188], [1.59, 5.786, 12.298], [4.657, 0.24, 9.895], [4.213, 7.332, 11.438], [6.627, 4.409, 10.445], [7.177, 9.906, 10.691], [1.241, 6.311, 9.681], [0.407, 1.832, 6.497], [3.043, 1.366, 8.215], [9.001, 9.326, 8.345], [4.945, 4.82, 6.115], [0.233, 7.231, 5.446], [0.835, 8.121, 11.546], [9.237, 6.753, 5.885], [3.464, 7.566, 10.025], [8.638, 3.799, 6.17], [2.546, 6.866, 8.87], [3.883, 5.871, 6.69], [1.753, 7.31, 5.972], [0.664, 6.489, 11.181], [6.014, 0.512, 10.789], [2.225, 1.157, 10.659], [9.83, 2.774, 5.67], [2.514, 5.866, 5.795], [5.71, 3.415, 8.143], [8.11, 1.416, 13.404], [3.453, 2.854, 14.063], [7.04, 8.724, 5.969], [6.627, 1.904, 10.26], [2.106, 10.243, 12.868], [8.46, 1.379, 8.151], [5.8, 3.224, 9.747], [10.163, 1.495, 14.966], [4.424, 7.41, 6.715], [7.243, 8.346, 11.175], [5.634, 8.903, 5.165], [5.293, 5.185, 13.206], [9.604, 1.972, 13.474], [9.16, 6.843, 7.508], [8.917, 5.226, 5.457], [3.535, 1.423, 9.733], [7.833, 7.509, 9.88], [3.354, 1.25, 6.646], [6.888, 8.104, 7.49], [6.905, 5.161, 13.01], [7.098, 3.296, 5.873], [4.581, 2.198, 6.135], [8.854, 0.055, 7.301], [2.35, 2.456, 12.922], [7.986, 7.994, 12.522], [1.863, 7.658, 7.592], [5.004, 6.23, 14.494], [3.351, 8.18, 12.648], [1.664, 1.193, 12.162], [8.114, 7.74, 5.222], [9.297, 1.516, 23.821], [0.293, 1.39, 16.941], [10.406, 5.363, 18.831], [6.488, 1.513, 23.871], [9.298, 5.018, 23.818], [5.538, 5.191, 19.742], [1.558, 3.264, 22.059], [4.053, 8.514, 23.822], [2.276, 6.543, 15.854], [0.31, 8.824, 20.214], [0.256, 8.1, 16.1], [0.092, 10.263, 23.447], [8.758, 0.943, 17.477], [4.071, 3.097, 19.824], [4.048, 1.521, 23.817], [7.472, 3.606, 18.253], [7.925, 1.515, 22.348], [5.445, 1.596, 19.734], [4.089, 6.764, 21.862], [0.445, 0.561, 18.926], [9.304, 8.516, 23.821], [3.042, 8.527, 20.177], [1.057, 7.573, 18.089], [4.045, 5.018, 23.822], [6.487, 5.014, 23.872], [4.083, 3.271, 21.862], [4.119, 7.355, 15.932], [5.342, 6.765, 23.448], [7.131, 8.148, 18.409], [2.677, 5.016, 22.346], [9.026, 4.842, 17.385], [9.848, 7.177, 19.532], [4.133, 6.632, 19.811], [6.808, 3.265, 22.058], [0.095, 6.765, 23.443], [6.65, 10.09, 18.749], [2.665, 3.783, 15.118], [5.84, 1.214, 16.768], [2.29, 1.842, 17.057], [9.334, 3.264, 21.864], [7.077, 1.644, 18.442], [1.653, 9.392, 18.785], [7.925, 5.015, 22.347], [4.818, 10.067, 19.873], [9.337, 10.263, 21.864], [1.238, 5.015, 23.869], [4.455, 5.829, 11.95], [9.257, 10.232, 19.695], [1.238, 1.514, 23.875], [6.494, 8.516, 23.873], [6.811, 10.264, 22.056], [5.337, 3.265, 23.445], [5.536, 8.115, 19.72], [6.08, 7.596, 16.779], [6.813, 6.766, 22.061], [5.345, 10.263, 23.446], [1.561, 10.265, 22.059], [4.088, 10.262, 21.865], [1.073, 9.865, 16.748], [9.338, 6.766, 21.861], [4.435, 3.6, 17.852], [2.68, 8.516, 22.348], [2.674, 1.515, 22.348], [2.883, 1.626, 20.225], [2.868, 4.949, 20.045], [1.564, 6.767, 22.054], [8.16, 1.348, 20.178], [0.088, 3.264, 23.448], [9.168, 8.641, 18.111], [7.93, 8.515, 22.349], [1.245, 8.513, 23.871], [6.089, 9.207, 14.345], [5.612, 8.105, 11.445], [9.591, 3.6, 13.179], [8.193, 8.463, 20.295], [1.982, 4.831, 17.568], [7.318, 5.158, 16.242], [4.705, 3.699, 13.479], [0.082, 1.304, 12.331], [5.381, 0.587, 12.29], [4.499, 9.94, 13.587], [8.386, 4.361, 11.494], [4.069, 6.334, 17.756], [7.999, 6.29, 18.638], [3.641, 10.067, 18.268], [3.876, 0.752, 16.598], [7.742, 0.213, 15.243], [3.976, 1.354, 14.568], [9.003, 8.754, 15.408], [5.952, 4.961, 17.753], [10.458, 3.439, 16.974], [9.936, 6.126, 15.982], [0.91, 5.027, 14.213], [7.553, 7.055, 14.588]]}, "structure_after_r2SCAN": {"cell_angstrom": [10.5, 10.5, 29.0], "elements": "Si O Si O O O O O O Si O O Si O O O Si O O O Si O O O Si O O O O O Si O Si Si Si Si Si Si O O O O O Si Si O O O Si O O Si O Si Si O O Si O Si O O O O Si O O O O O Si O O Hf O O O O O O O O Hf Hf O Hf O O Hf O O O O O O O O O Hf Hf Hf Hf Hf Hf Hf O Hf O O O O O Hf Hf Hf Hf O O O Hf O O O Hf O O O Hf O O O O O Hf Hf O O O O Hf O Hf O O O O O La O O O O Zr Zr O O O Zr La O O Zr O O La La", "tags": "0010100110000100011111110000010100001110001101101101011001100100011011102112212211121121212121122212121112211112112122112222112222121221121212211111111111111111111111", "positions_angstrom": [[4.132, 8.754, 5.827], [2.688, 8.373, 5.125], [1.725, 8.56, 12.785], [7.721, 10.191, 6.188], [9.728, 5.838, 11.38], [3.812, 10.216, 6.435], [1.936, 1.716, 5.945], [4.296, 2.795, 10.163], [3.862, 9.242, 15.442], [5.612, 3.394, 6.539], [0.353, 2.418, 8.035], [10.269, 0.332, 6.541], [8.254, 7.881, 8.362], [9.288, 3.08, 10.18], [8.756, 3.938, 7.797], [3.432, 5.638, 8.245], [9.342, 2.672, 8.628], [1.056, 8.059, 14.131], [1.708, 5.8, 12.214], [4.79, 0.228, 9.788], [4.252, 7.289, 11.399], [6.677, 4.402, 10.405], [7.256, 9.885, 10.675], [1.235, 6.291, 9.643], [0.407, 1.832, 6.497], [3.043, 1.366, 8.215], [9.001, 9.326, 8.345], [4.945, 4.82, 6.115], [0.233, 7.231, 5.446], [0.865, 8.11, 11.497], [9.237, 6.753, 5.885], [3.483, 7.564, 10.01], [8.638, 3.799, 6.17], [2.546, 6.866, 8.87], [3.883, 5.871, 6.69], [1.753, 7.31, 5.972], [0.706, 6.479, 11.152], [6.1, 0.501, 10.746], [2.354, 0.994, 10.619], [9.83, 2.774, 5.67], [2.514, 5.866, 5.795], [5.71, 3.415, 8.143], [8.193, 1.359, 13.219], [3.554, 2.745, 13.933], [7.04, 8.724, 5.969], [6.706, 1.907, 10.248], [2.153, 10.168, 12.85], [8.46, 1.379, 8.151], [5.844, 3.206, 9.735], [10.28, 1.36, 14.771], [4.424, 7.41, 6.715], [7.271, 8.329, 11.154], [5.634, 8.903, 5.165], [5.375, 5.09, 13.09], [9.694, 1.884, 13.311], [9.16, 6.843, 7.508], [8.917, 5.226, 5.457], [3.627, 1.374, 9.696], [7.816, 7.468, 9.861], [3.354, 1.25, 6.646], [6.888, 8.104, 7.49], [6.99, 5.056, 12.94], [7.098, 3.296, 5.873], [4.581, 2.198, 6.135], [8.854, 0.055, 7.301], [2.411, 2.367, 12.83], [8.036, 7.931, 12.468], [1.863, 7.658, 7.592], [5.111, 6.105, 14.384], [3.378, 8.084, 12.624], [1.741, 1.089, 12.086], [8.114, 7.74, 5.222], [9.559, 1.337, 23.612], [0.451, 1.246, 16.738], [10.679, 5.194, 18.628], [6.75, 1.334, 23.663], [9.56, 4.839, 23.61], [5.796, 5.094, 19.467], [1.82, 3.086, 21.851], [4.315, 8.335, 23.614], [2.44, 6.372, 15.66], [0.542, 8.68, 20.028], [0.284, 8.02, 16.04], [0.354, 10.084, 23.239], [8.947, 0.826, 17.271], [4.3, 2.91, 19.626], [4.31, 1.342, 23.608], [7.649, 3.482, 18.063], [8.187, 1.336, 22.14], [5.686, 1.427, 19.559], [4.351, 6.585, 21.654], [0.635, 0.431, 18.742], [9.566, 8.337, 23.613], [3.269, 8.357, 19.975], [1.273, 7.467, 17.909], [4.307, 4.839, 23.614], [6.749, 4.835, 23.664], [4.345, 3.092, 21.654], [4.2, 7.234, 15.792], [5.604, 6.586, 23.239], [7.356, 7.977, 18.23], [2.939, 4.837, 22.138], [9.219, 4.681, 17.227], [10.116, 7.005, 19.345], [4.338, 6.479, 19.601], [7.07, 3.086, 21.85], [0.357, 6.586, 23.235], [6.911, 9.93, 18.534], [2.788, 3.672, 15.0], [6.024, 1.082, 16.615], [2.451, 1.749, 16.947], [9.596, 3.085, 21.656], [7.3, 1.522, 18.262], [1.867, 9.273, 18.608], [8.187, 4.836, 22.139], [5.07, 9.905, 19.669], [9.599, 10.084, 21.655], [1.5, 4.836, 23.661], [4.566, 5.78, 11.841], [9.477, 10.072, 19.498], [1.5, 1.335, 23.667], [6.756, 8.337, 23.665], [7.073, 10.085, 21.847], [5.599, 3.086, 23.237], [5.766, 7.956, 19.521], [6.242, 7.292, 16.677], [7.075, 6.587, 21.853], [5.607, 10.084, 23.238], [1.823, 10.086, 21.851], [4.35, 10.083, 21.656], [1.24, 9.76, 16.578], [9.6, 6.587, 21.653], [4.625, 3.418, 17.642], [2.942, 8.337, 22.139], [2.936, 1.336, 22.14], [3.126, 1.435, 20.016], [3.138, 4.763, 19.884], [1.826, 6.588, 21.845], [8.387, 1.194, 19.986], [0.35, 3.085, 23.24], [9.427, 8.499, 17.91], [8.192, 8.336, 22.14], [1.506, 8.334, 23.662], [6.176, 9.091, 14.26], [5.617, 8.143, 11.464], [9.684, 3.519, 13.097], [8.432, 8.289, 20.087], [2.216, 4.55, 17.36], [7.516, 4.944, 16.038], [4.789, 3.599, 13.319], [0.158, 1.232, 12.154], [5.436, 0.553, 12.229], [4.599, 9.796, 13.463], [8.431, 4.331, 11.467], [4.187, 6.167, 17.576], [8.308, 6.166, 18.446], [3.866, 9.929, 18.09], [4.046, 0.674, 16.458], [7.835, 0.136, 15.055], [4.088, 1.264, 14.448], [9.028, 8.662, 15.34], [6.102, 4.843, 17.484], [10.636, 3.301, 16.741], [10.035, 6.028, 15.814], [0.999, 4.951, 14.088], [7.67, 6.915, 14.51]]}, "run_times": ["melt and quench of 2 cells with the learned potential PET-MAD, 64 runs (166 atoms): 2,901 to 5,282 s each on 4 vCPUs (AMD EPYC, Intel Xeon).", "r²SCAN relaxation, 128 runs (166 atoms): 140 to 1,942 s each on 16 vCPUs (AMD EPYC, Intel Xeon).", "HSE06 single point, 4 runs (166 atoms): 425 to 568 s each on 16 vCPUs (AMD EPYC)."]}